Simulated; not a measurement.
{"formula": "TaNb6Mo5", "space_group": "Cmmm", "property": "plasma frequency and Fermi velocity", "method": {"name": "r²SCAN", "program": "The DFT code and BoltzTraP2 26.3.1", "known_error": "In our tests on 28 metals, its plasma frequencies missed the measured ones by 13% in the median and were mostly too high, most of all in the magnets Fe and FeSn, at 1.7 and 2.6 times the measured."}, "notes": ["BoltzTraP2 interpolated the bands from 8961 irreducible k-points. The sums over the Fermi surface are at 300 K, without spin–orbit coupling. The plasma frequency is Drude's, unscreened. All electrons are taken to have one mean free path λ, which isn't calculated. Correlations that make electrons heavier are left out."], "values": {"plasma_frequency_eV": 6.6, "rms_fermi_velocity_1e5_m_per_s": 6.64, "resistivity_times_mean_free_path_1e-16_ohm_m2": 8.11, "lowest_plasma_frequency_eV": 6.01, "highest_plasma_frequency_eV": 7.41, "resistivity_times_mean_free_path_along_best_axis_1e-16_ohm_m2": 6.62, "resistivity_times_mean_free_path_along_worst_axis_1e-16_ohm_m2": 9.47}, "structure": {"cell": {"a": 4.571, "b": 13.674, "c": 6.482}, "sites": [["Ta", "2a", 0, 0, 0], ["Nb", "4l", 0, 0.5, 0.2542], ["Nb", "8n", 0, 0.1689, 0.2525], ["Mo", "2d", 0, 0, 0.5], ["Mo", "4i", 0, 0.3351, 0], ["Mo", "4j", 0, 0.3328, 0.5]], "relaxed_in": "r²SCAN", "starting_structure": "a calculated one from the Alexandria database"}, "ground_state": {"method": "r²SCAN", "program": "dft", "energy_above_hull_meV_per_atom": 28, "magnetic_order": "none"}, "notes_on_the_results": {"notes": ["The plasma frequency is 7.41 eV along c, 6.30 along a and 6.01 along b, with a root mean square of 6.60. On their own k-mesh, these sums have 0.64 states per eV and atom at the Fermi level.", "The resistivity times λ is 6.62 × 10⁻¹⁶ Ω m² along c, 8.82 along a and 9.47 along b, with a harmonic mean of 8.11."]}, "run_times": {"this_property": ["r²SCAN single point with band energies, 21 runs (12 atoms, 216 k-points): from 10 s (bands at 72 k-points) to 49 s (bands at 1,120 k-points) on 16 vCPUs (AMD EPYC), summing to 11 min.", "BoltzTraP2, band interpolation and Boltzmann transport, 4 runs (12 atoms): from 6 s (11 bands, 72 irreducible k-points) to 16 s (12 bands, 1,197 irreducible k-points) on 4 vCPUs (AMD EPYC), summing to 41 s.", "BoltzTraP2, band interpolation and Boltzmann transport, 2 runs (12 atoms, 12 bands): 45 s (3,210 irreducible k-points) and 7.2 min (8,961 irreducible k-points) on 32 vCPUs (AMD EPYC).", "Together these used 7.2 vCPU-hours."]}}